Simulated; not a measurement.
{"material": "Fd-3m PrMg₂(111) on I4/mcm Ir₃Si(101)", "family": "joints between two conductors", "design": {"substrate": "Ir3Si", "film": "PrMg2", "fit": 1}, "method": "One abrupt interface between two stoichiometric slabs in vacuum, at 0 K, with the film strained to the substrate. Indices are on the axes of each space group's standard setting. Each crystal was relaxed beforehand in r²SCAN+rVV10 in VASP. The learned potential PET-MAD ranked its faces and endings, and with D3 chose the arrangement, and but for magnetic metals and some other magnets set the film's thinning and inner displacements and each slab's far face, which DFT holds as they are. r²SCAN+rVV10 in our DFT code (PAW, 480 eV, dipole correction) relaxed up to 6 Å on each side of the interface, and the same atoms of each slab alone, for up to three pairs of endings. The values are those of the pair with the highest work of separation less the cost of its two cuts, which is the potential's less what the bare slabs gain in DFT.", "check_against_measurements": {"summary": "The works were compared with published values for 30 pairs. The 6 pairs of solid elements, whose values rest on estimated surface energies, were 0.27 J/m² off (root mean square), but the 24 of a metal on a carbide, nitride or boride, mostly measured as liquid drops and then raised by 28% (the median by which the solid metals' calculated surface energies exceed their liquids' measured surface tensions), were 1.3 J/m² too high on average, and their differences hardly beat predicting none (1.15 against 1.26 J/m²). The work functions of 41 faces, nearly all of elements, were 0.31 eV off, and 0.11 eV too low on average. Works between other compounds, and the distance, are unchecked. About a fifth of the library was added after this comparison: most of its magnets, ordered alloys and semimetals, every crystal of over 24 atoms, and those with Pr, Nd or a noble gas.", "properties": {"work of separation": {"bar": "missed, with an error in a change of 1.18 J/m², against a bar of 0.45 and 1.44 for predicting no change", "least_change_taken_as_resolved": "1.45 J/m²"}, "contact potential": {"bar": "missed, with an error in a change of 0.41 eV, against a bar of 0.30 and 0.82 for predicting no change", "least_change_taken_as_resolved": "0.45 eV"}}}, "warnings": ["The 4f electrons of Pr are held in the core, as for a trivalent atom, by pslibrary's PAW files with an added f projector that was set by agreement with VASP.", "Nothing tests how far the two crystals would react in time, or whether this interface could be grown. Other faces, endings or oxygen contents can give very different values."], "substrate": {"formula": "Ir3Si", "space_group": "I4/mcm", "lattice_lengths_A": [5.228, 5.228, 7.962], "face": "(101)", "cells_in_the_ending": 1, "outer_planes_before_relaxing": "Ir₂Si, Ir at 0.6 Å, Ir₂Si at 2.4 Å, Ir at 2.8 Å", "on_the_relaxed_bare_face": "each element's outermost atom lies at a depth of 0.0 Å for Ir and 0.1 Å for Si", "bare_work_function_eV": 5.16}, "film": {"formula": "PrMg2", "space_group": "Fd-3m", "lattice_lengths_A": [8.689, 8.689, 8.689], "face": "(111)", "cells_in_the_ending": 1, "outer_planes_before_relaxing": "Pr, Mg at 0.6 Å, Pr at 1.3 Å", "on_the_relaxed_bare_face": "each element's outermost atom lies at a depth of 0.0 Å for Pr and 0.3 Å for Mg", "note": "The lattice lengths are the unstrained crystal's, and the bare levels the strained film's.", "bare_work_function_eV": 3.25}, "fit": "3 cells of PrMg₂(111) on 4 of Ir₃Si(101), with [11-2] along [010], in 99.6 Å² and 150 atoms; the film is strained by +3.4% and −1.8% in the plane and −0.6% along its normal", "values": {"work_of_separation_J_per_m2": 3.7, "shortest_distance_across_A": 2.63, "contact_potential_eV": -1.92}, "standard_errors": {}, "definitions": {"work_of_separation_J_per_m2": "The energy to part the interface into two relaxed slabs, with the film still strained.", "shortest_distance_across_A": "The shortest distance between an atom of the substrate and one of the film.", "contact_potential_eV": "The film's work function less the substrate's, on the bare faces that join."}, "search": ["the learned potential PET-MAD, with D3's dispersion, relaxed 32 placings of 2 pairs of endings, and has a work of separation of 3.73 J/m² for this one", "Ir₃Si ends, before relaxing and in one cell of its face, in Ir₂Si, Ir at 0.6 Å, Ir₂Si at 2.4 Å, Ir at 2.8 Å", "PrMg₂ ends, before relaxing and in one cell of its face, in Pr, Mg at 0.6 Å, Pr at 1.3 Å", "the potential has no spin, and was given La in place of Pr"], "other_endings": ["in the same DFT with PrMg₂ ending in Mg₃, Pr at 1.9 Å, Mg at 2.5 Å, which ranks 0.27 J/m² behind: contact potential −1.31 eV and work of separation 3.45 J/m², with a bare work function of 3.86 eV for PrMg₂ and Mg–Ir nearest across (its joined cell's furthest atom, of Pr, moved 1.29 Å; less sure, for a rearranged joined cell)"], "bonding": "shortest distance across 2.63 Å (Mg–Ir, the film's atom first); contacts within 1.17 times their covalent radii and 0.7 Å of both atoms' shortest: Mg–Ir 6.0 per nm² at 2.63–2.89 Å, Pr–Ir 13.1 per nm² at 2.64–3.35 Å, Pr–Si 5.0 per nm² at 2.83–3.21 Å, Mg–Si 1.0 per nm² at 2.83 Å", "structure": {"cell_A": [[10.455, 0.0, 0.0], [5.228, 9.524, 0.0], [0.0, 0.0, 40.32]], "symbols": "Ir Ir Si Ir Ir Ir Si Ir Ir Ir Si Ir Ir Ir Si Ir Ir Ir Si Ir Ir Ir Si Ir Ir Ir Si Ir Ir Ir Si Ir Ir Ir Si Ir Ir Ir Si Ir Ir Ir Si Ir Ir Ir Si Ir Ir Ir Si Ir Ir Ir Si Ir Ir Ir Si Ir Ir Ir Si Ir Ir Ir Si Ir Ir Ir Si Ir Ir Ir Si Ir Ir Ir Si Ir Ir Ir Si Ir Ir Ir Si Ir Ir Ir Si Ir Ir Ir Si Ir Mg Mg Mg Pr Mg Pr Mg Mg Mg Pr Mg Pr Mg Mg Mg Pr Mg Pr Mg Mg Mg Pr Mg Pr Mg Mg Mg Pr Mg Pr Mg Mg Mg Pr Mg Pr Mg Mg Mg Pr Mg Pr Mg Mg Mg Pr Mg Pr Mg Mg Mg Pr Mg Pr", "substrate_atoms": 96, "positions_from_the_learned_potential_A": [[1.62, 1.32, 7.13], [2.54, 4.02, 7.29], [5.36, 4.0, 7.19], [4.23, 1.87, 7.47], [6.2, 2.88, 9.19], [2.64, 0.68, 9.47], [5.23, 0.68, 9.32], [3.6, 3.25, 9.7], [6.9, 4.35, 11.31], [5.23, 2.14, 11.62], [2.6, 2.13, 11.6], [4.26, 4.69, 11.89], [3.58, 0.99, 13.5], [2.62, 3.56, 13.78], [5.24, 3.53, 13.77], [0.98, 1.37, 14.06], [4.28, 2.43, 15.72], [2.65, 0.26, 15.94], [5.27, 0.25, 16.12], [1.62, 2.81, 16.27], [3.65, 3.72, 18.03], [5.53, 1.62, 18.31], [2.47, 1.61, 18.11], [6.2, 4.32, 18.65], [4.23, 6.08, 7.13], [5.15, 8.78, 7.29], [7.97, 8.76, 7.19], [6.84, 6.63, 7.47], [8.81, 7.64, 9.19], [5.25, 5.44, 9.47], [7.84, 5.44, 9.32], [6.22, 8.01, 9.7], [9.51, 9.11, 11.31], [7.84, 6.9, 11.62], [5.22, 6.89, 11.6], [6.88, 9.45, 11.89], [6.19, 5.75, 13.5], [5.25, 8.32, 13.71], [7.89, 8.29, 13.74], [3.6, 6.12, 14.04], [6.89, 7.2, 15.64], [5.17, 5.03, 16.01], [7.9, 5.02, 16.07], [4.27, 7.69, 16.11], [6.23, 8.67, 17.79], [7.89, 6.51, 18.25], [5.29, 6.47, 17.99], [8.88, 9.13, 18.46], [6.85, 1.32, 7.13], [7.77, 4.02, 7.29], [10.59, 4.0, 7.19], [9.46, 1.87, 7.47], [11.43, 2.88, 9.19], [7.86, 0.68, 9.47], [10.45, 0.68, 9.32], [8.83, 3.25, 9.7], [12.12, 4.35, 11.31], [10.46, 2.14, 11.62], [7.83, 2.13, 11.6], [9.49, 4.69, 11.89], [8.8, 0.99, 13.5], [7.84, 3.55, 13.77], [10.44, 3.54, 13.77], [6.18, 1.36, 14.08], [9.46, 2.43, 15.73], [7.75, 0.21, 15.92], [10.48, 0.3, 15.94], [6.86, 2.9, 16.24], [8.84, 3.89, 18.04], [10.5, 1.67, 18.34], [8.02, 1.51, 17.84], [11.47, 4.34, 18.54], [9.46, 6.08, 7.13], [10.38, 8.78, 7.29], [13.2, 8.76, 7.19], [12.07, 6.63, 7.47], [14.04, 7.64, 9.19], [10.48, 5.44, 9.47], [13.07, 5.44, 9.32], [11.44, 8.01, 9.7], [14.74, 9.11, 11.31], [13.07, 6.9, 11.62], [10.45, 6.89, 11.6], [12.11, 9.45, 11.89], [11.42, 5.75, 13.5], [10.44, 8.31, 13.76], [13.1, 8.29, 13.73], [8.82, 6.08, 14.08], [12.1, 7.19, 15.64], [10.46, 4.99, 15.98], [13.09, 4.92, 15.91], [9.5, 7.6, 16.24], [11.55, 8.47, 18.02], [13.36, 6.31, 17.91], [10.35, 6.36, 18.06], [14.12, 8.95, 18.71], [9.96, 4.36, 33.19], [7.34, 5.93, 33.18], [9.95, 7.5, 33.19], [7.36, 9.11, 31.4], [9.07, 5.93, 30.73], [5.54, 5.92, 30.19], [8.18, 7.52, 28.26], [5.57, 9.1, 28.26], [8.18, 4.34, 28.25], [5.6, 5.93, 26.39], [7.31, 9.1, 25.76], [9.01, 5.91, 25.12], [1.22, 1.27, 23.32], [9.01, 9.08, 23.21], [6.43, 7.39, 23.33], [8.96, 5.79, 20.76], [10.66, 9.24, 20.45], [6.84, 9.08, 20.39], [4.73, 7.53, 33.19], [12.57, 9.1, 33.18], [9.95, 1.15, 33.19], [7.36, 2.76, 31.4], [14.29, 9.1, 30.73], [10.77, 9.1, 30.19], [8.18, 1.17, 28.26], [5.57, 2.75, 28.26], [13.41, 7.52, 28.25], [10.82, 9.1, 26.39], [7.31, 2.75, 25.76], [14.24, 9.11, 25.07], [6.42, 4.3, 23.28], [9.1, 2.79, 23.34], [6.32, 1.13, 23.31], [14.22, 9.13, 21.45], [10.81, 2.88, 20.63], [7.43, 2.52, 20.42], [4.73, 1.18, 33.19], [2.11, 2.75, 33.18], [4.72, 4.33, 33.19], [12.58, 5.93, 31.4], [3.84, 2.75, 30.73], [10.77, 2.75, 30.19], [2.95, 4.34, 28.26], [10.8, 5.93, 28.26], [2.95, 1.17, 28.25], [10.82, 2.75, 26.39], [12.54, 5.92, 25.76], [3.78, 2.76, 25.1], [11.55, 7.56, 23.34], [3.86, 5.9, 23.31], [11.67, 4.36, 23.25], [3.9, 2.78, 20.67], [5.57, 5.83, 20.71], [12.53, 6.33, 20.38]], "relaxed_positions_A": [[1.62, 1.32, 7.13], [2.54, 4.02, 7.29], [5.36, 4.0, 7.19], [4.23, 1.87, 7.47], [6.2, 2.88, 9.19], [2.64, 0.68, 9.47], [5.23, 0.68, 9.32], [3.6, 3.25, 9.7], [6.9, 4.35, 11.31], [5.23, 2.14, 11.62], [2.6, 2.13, 11.6], [4.26, 4.69, 11.89], [3.58, 0.99, 13.5], [2.64, 3.56, 13.79], [5.23, 3.55, 13.79], [0.98, 1.4, 14.06], [4.3, 2.43, 15.74], [2.64, 0.26, 15.95], [5.32, 0.25, 16.13], [1.64, 2.82, 16.28], [3.62, 3.73, 17.99], [5.48, 1.63, 18.3], [2.47, 1.6, 18.13], [6.16, 4.36, 18.63], [4.23, 6.08, 7.13], [5.15, 8.78, 7.29], [7.97, 8.76, 7.19], [6.84, 6.63, 7.47], [8.81, 7.64, 9.19], [5.25, 5.44, 9.47], [7.84, 5.44, 9.32], [6.22, 8.01, 9.7], [9.51, 9.11, 11.31], [7.84, 6.9, 11.62], [5.22, 6.89, 11.6], [6.88, 9.45, 11.89], [6.19, 5.75, 13.5], [5.26, 8.33, 13.73], [7.88, 8.3, 13.77], [3.6, 6.14, 14.06], [6.9, 7.19, 15.66], [5.16, 5.03, 16.02], [7.93, 5.05, 16.1], [4.29, 7.73, 16.13], [6.23, 8.65, 17.82], [7.9, 6.51, 18.27], [5.26, 6.47, 18.01], [8.88, 9.13, 18.47], [6.85, 1.32, 7.13], [7.77, 4.02, 7.29], [10.59, 4.0, 7.19], [9.46, 1.87, 7.47], [11.43, 2.88, 9.19], [7.86, 0.68, 9.47], [10.45, 0.68, 9.32], [8.83, 3.25, 9.7], [12.12, 4.35, 11.31], [10.46, 2.14, 11.62], [7.83, 2.13, 11.6], [9.49, 4.69, 11.89], [8.8, 0.99, 13.5], [7.85, 3.56, 13.79], [10.42, 3.56, 13.79], [6.18, 1.38, 14.09], [9.48, 2.44, 15.74], [7.77, 0.23, 15.94], [10.53, 0.33, 15.97], [6.89, 2.92, 16.28], [8.82, 3.85, 18.07], [10.52, 1.63, 18.31], [7.98, 1.48, 17.89], [11.45, 4.33, 18.54], [9.46, 6.08, 7.13], [10.38, 8.78, 7.29], [13.2, 8.76, 7.19], [12.07, 6.63, 7.47], [14.04, 7.64, 9.19], [10.48, 5.44, 9.47], [13.07, 5.44, 9.32], [11.44, 8.01, 9.7], [14.74, 9.11, 11.31], [13.07, 6.9, 11.62], [10.45, 6.89, 11.6], [12.11, 9.45, 11.89], [11.42, 5.75, 13.5], [10.46, 8.32, 13.77], [13.1, 8.3, 13.72], [8.81, 6.11, 14.09], [12.12, 7.23, 15.63], [10.46, 5.0, 16.0], [13.08, 4.94, 15.88], [9.52, 7.64, 16.26], [11.54, 8.45, 18.04], [13.34, 6.32, 17.88], [10.34, 6.35, 18.09], [14.12, 8.93, 18.69], [9.91, 4.36, 33.23], [7.29, 5.93, 33.22], [9.9, 7.5, 33.23], [7.31, 9.11, 31.44], [9.01, 5.93, 30.77], [5.49, 5.92, 30.23], [8.13, 7.52, 28.3], [5.52, 9.1, 28.3], [8.13, 4.34, 28.29], [5.54, 5.93, 26.43], [7.26, 9.1, 25.8], [9.0, 5.94, 25.09], [1.19, 1.25, 23.34], [9.0, 9.1, 23.24], [6.4, 7.44, 23.36], [9.0, 5.8, 20.8], [10.68, 9.26, 20.47], [6.92, 9.04, 20.45], [4.68, 7.53, 33.23], [12.52, 9.1, 33.22], [9.9, 1.15, 33.23], [7.31, 2.76, 31.44], [14.24, 9.1, 30.77], [10.72, 9.1, 30.23], [8.13, 1.17, 28.3], [5.52, 2.75, 28.3], [13.36, 7.52, 28.29], [10.77, 9.1, 26.43], [7.26, 2.75, 25.8], [14.23, 9.13, 25.16], [6.43, 4.32, 23.31], [9.08, 2.78, 23.36], [6.35, 1.13, 23.32], [14.24, 9.14, 21.47], [10.78, 2.86, 20.62], [7.4, 2.55, 20.44], [4.68, 1.18, 33.23], [2.06, 2.75, 33.22], [4.67, 4.33, 33.23], [12.53, 5.93, 31.44], [3.79, 2.75, 30.77], [10.72, 2.75, 30.23], [2.9, 4.34, 28.3], [10.75, 5.93, 28.3], [2.9, 1.17, 28.29], [10.77, 2.75, 26.43], [12.49, 5.92, 25.8], [3.78, 2.78, 25.07], [11.58, 7.57, 23.33], [3.84, 5.93, 23.34], [11.65, 4.36, 23.25], [3.87, 2.8, 20.67], [5.63, 5.83, 20.74], [12.55, 6.31, 20.4]], "largest_force_eV_per_A": 0.079}, "run_times": ["structure search with the learned potential PET-MAD and D3 (150 atoms): 172 s on 16 vCPUs (AMD EPYC).", "r²SCAN+rVV10 relaxation of a slab in our DFT code, 5 runs (54 to 150 atoms): 95 to 953 s each on 16 vCPUs (AMD EPYC, Intel Xeon).", "r²SCAN+rVV10 single point of a slab in our DFT code, 2 runs (150 atoms): 204 to 380 s each on 60 vCPUs (AMD EPYC, Intel Xeon).", "r²SCAN+rVV10 single point of a slab in our DFT code, 3 runs (54 to 96 atoms): 62 to 173 s each on 16 vCPUs (AMD EPYC, Intel Xeon)."]}